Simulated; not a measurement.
{"formula": "Rb2Zn2SnTe4", "space_group": "C2/m", "property": "spin–orbit splittings at the band edges", "method": {"name": "r²SCAN with spin–orbit coupling", "program": "dft", "known_error": "In our tests on 11 semiconductors with no atom heavier than tellurium, r²SCAN's split-off energies were typically 5% under the measured ones (in Carrier and Wei, arXiv:cond-mat/0403409), while its gaps are usually too narrow, and its spin splittings have had only one test against measurement (Sakano et al., arXiv:1205.3005)."}, "notes": ["The bands, and so the gap, were made self-consistent with spin–orbit coupling, with no atom moved.", "The crystal has an inversion, which with time reversal keeps every level twofold, so no band's spins are split.", "Coordinates of k are in the reciprocal axes of the conventional cell.", "The remaining notes are on the crystal's structure and ground state.", "Without spin–orbit coupling, a narrow gap in r²SCAN+rVV10 of a compound of Sb, Te, Hg or Tl can be too wide as well as too narrow."], "values": {"r²SCAN_gap_without_the_coupling_eV": 0.61, "r²SCAN_gap_with_the_coupling_eV": 0.59, "valence_top_at": "near k = (0.97, 0.19, −0.5)", "conduction_bottom_at": "Γ", "valence_spin_splitting_meV": 0, "valence_spin_splitting_coefficient_α_eV_Å": 0, "conduction_spin_splitting_meV": 0, "conduction_spin_splitting_coefficient_α_eV_Å": 0}, "structure": {"cell": {"a": 16.76, "b": 4.458, "c": 8.583, "beta": 109.8}, "sites": [["Rb", "4i", 0.1297, 0, 0.5477], ["Zn", "4i", 0.3287, 0, 0.0254], ["Sn", "2a", 0, 0, 0], ["Te", "4i", 0.2037, 0, 0.1695], ["Te", "4i", 0.4789, 0, 0.2452]], "relaxed_in": "r²SCAN+rVV10", "starting_structure": "a calculated one from the Alexandria database"}, "ground_state": {"method": "r²SCAN+rVV10", "program": "dft", "energy_above_hull_meV_per_atom": 20, "magnetic_order": "none"}, "notes_on_the_results": {"notes": ["Without the coupling, neither edge is a threefold level that lies clear of the other bands, so no split-off energy is given."]}, "run_times": {"this_property": ["r²SCAN single point, 2 runs (9 atoms): 11 s (36 k-points) and 37 s (144 k-points) on 4 vCPUs (Intel Xeon).", "r²SCAN single point with band energies (9 atoms, 80 k-points, bands at 142 k-points): 22 s on 16 vCPUs (Intel Xeon).", "r²SCAN single point with band energies, 3 runs (9 atoms, 80 k-points): from 24 s (bands at 30 k-points) to 32 s (bands at 52 k-points) on 4 vCPUs (Intel Xeon), summing to 85 s.", "r²SCAN+SOC single point with band energies (9 atoms, 60 k-points, with a search for the band edges over many further k-points): 28 s on 16 vCPUs (Intel Xeon).", "Together these used 22 vCPU-minutes."]}}